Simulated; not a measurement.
{"formula": "MgB2O4", "space_group": "C2/c", "property": "effective masses", "method": {"name": "r²SCAN without spin–orbit coupling or phonons, as the bare bands' conductivity masses, averaged over each edge's carriers at 300 K", "program": "The DFT code and BoltzTraP2 26.3.1", "known_error": "We have no test on bands as narrow as its holes', whose masses depend strongly on the functional, and whose real carriers often hop as small polarons, while in our tests the electrons' masses of 12 semiconductors were 8% off HSE06's."}, "notes": ["A carrier's mass is the harmonic mean over directions.", "The distance to the next band is the least at one k-point, among the states within 0.1 eV of the edge.", "Coordinates of k are in the reciprocal axes of the conventional cell.", "The remaining notes are on the crystal's structure and ground state.", "The gap in r²SCAN is typically 20 to 30% too narrow, by our tests."], "values": {"electron_mass_mₑ": 0.57, "electron_masses_by_direction_mₑ": {"at 9° from a": 0.46, "along b": 0.53, "at 9° from the normal to the ab plane": 0.87}, "electron_density_of_states_mass_mₑ": 0.58, "effective_density_of_conduction_states_at_300_K_per_cm3": 1.1e+19, "conduction_bottom_at": "Γ", "distance_to_the_next_conduction_band_eV": 0.9, "hole_mass_mₑ": 3.8, "hole_masses_by_direction_mₑ": {"along a": 2.0, "along b": 3.7, "normal to the ab plane": 26}, "hole_density_of_states_mass_mₑ": 10, "effective_density_of_valence_states_at_300_K_per_cm3": 8.1e+20, "valence_top_at": "zone-boundary point k = (0.5, 0.5, −0.5)", "distance_to_the_next_valence_band_eV": 0.17}, "structure": {"cell": {"a": 9.274, "b": 5.597, "c": 4.439, "beta": 108.08}, "sites": [["Mg", "4e", 0, 0.1691, 0.25], ["B", "8f", 0.188, 0.392, 0.879], ["O", "8f", 0.1394, 0.4131, 0.538], ["O", "8f", 0.143, 0.151, 0.9774]], "relaxed_in": "r²SCAN", "starting_structure": "a calculated one from the Open Quantum Materials Database"}, "ground_state": {"method": "r²SCAN", "program": "dft", "energy_above_hull_meV_per_atom": 34, "magnetic_order": "none"}, "run_times": {"this_property": ["r²SCAN single point with band energies, 5 runs (14 atoms, 80 k-points): from 5 s (bands at 137 k-points) to 7 s (bands at 320 k-points) on 16 vCPUs (AMD EPYC), summing to 31 s.", "BoltzTraP2, band interpolation and Boltzmann transport (14 atoms, 3 bands, 650 irreducible k-points): 11 s on 4 vCPUs (AMD EPYC).", "Together these used 9.0 vCPU-minutes."]}}